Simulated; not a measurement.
{"formula": "Fe(NO3)3·5H2O", "space_group": "P-1", "property": "refractive index and optical absorption", "method": {"name": "r²SCAN+U+rVV10 by independent particles, moved to HSE06's gap, without excitons, local fields, phonons or spin–orbit coupling", "program": "dft", "known_error": "We have no test on magnets, and in our tests on 54 other crystals with direct gaps over 1.2 eV, it missed the refractive index measured below the gap by 3% on average."}, "notes": ["In a magnet one shift for all transitions is crude, and those within an ion's own shell, which colour many such crystals, are missing.", "The onsets share the error of HSE06's gap. In our tests on 44 magnetic insulators of 3d metals, HSE06 missed the measured gap, mostly an edge of absorption, by 0.7 eV on average, and was usually too wide.", "Coordinates of k are in the reciprocal axes of the conventional cell.", "The remaining notes are on the crystal's structure and ground state.", "In our tests on oxides, the gap in r²SCAN with a U missed measured ones by 0.5 eV on average, and was about as often too wide as too narrow.", "r²SCAN+U+rVV10 can choose the wrong magnetic order, or give one to a crystal that really has none."], "caution": "The crystal's structure or ground state is in some doubt; see the notes after the results.", "values": {"refractive_index_at_long_wavelengths": 1.64, "electronic_permittivity": 2.68, "refractive_index_at_589_nm": 1.67, "refractive_index_at_589_nm_by_polarisation": {"at 46° from c": 1.59, "at 3° from a": 1.65, "another way at 46° from c": 1.76}, "birefringence_at_long_wavelengths": 0.163, "birefringence_at_589_nm": 0.174, "abbe_number": 29, "onset_of_direct_absorption_at_1_per_μm_eV": 3.41, "onset_above_band_gap_eV": 0.03, "onset_of_direct_absorption_at_10_per_μm_eV": 4.81, "direct_absorption_at_589_nm_per_μm": 0, "efficiency_of_an_ideal_solar_cell_0.5_μm_thick_by_direct_absorption_percent": 1.1}, "structure": {"cell": {"a": 6.742, "b": 7.021, "c": 11.399, "alpha": 84.97, "beta": 81.54, "gamma": 70.1}, "sites": [["Fe", "2i", 0.2306, 0.2737, 0.2443], ["N", "2i", 0.1397, 0.345, 0.7244], ["N", "2i", 0.2366, 0.7786, 0.0383], ["N", "2i", 0.2847, 0.7174, 0.4645], ["H", "2i", 0.0312, 0.0225, 0.228], ["H", "2i", 0.0244, 0.311, 0.0543], ["H", "2i", 0.0827, 0.8654, 0.6481], ["H", "2i", 0.2591, 0.3267, 0.0077], ["H", "2i", 0.2738, 0.0883, 0.4579], ["H", "2i", 0.2824, 0.3166, 0.461], ["H", "2i", 0.4259, 0.5349, 0.2644], ["H", "2i", 0.447, 0.9351, 0.1433], ["H", "2i", 0.4322, 0.6118, 0.8433], ["H", "2i", 0.4289, 0.0511, 0.7492], ["O", "2i", -0.0078, 0.8592, 0.7254], ["O", "2i", 0.0369, 0.541, 0.3101], ["O", "2i", 0.0768, 0.8588, 0.1088], ["O", "2i", 0.1658, 0.3011, 0.0756], ["O", "2i", 0.215, 0.3976, 0.8023], ["O", "2i", 0.2199, 0.6804, 0.9543], ["O", "2i", 0.2264, 0.1815, 0.6742], ["O", "2i", 0.223, 0.879, 0.5225], ["O", "2i", 0.2647, 0.5607, 0.5156], ["O", "2i", 0.3058, 0.2026, 0.4111], ["O", "2i", 0.3632, 0.7251, 0.3592], ["O", "2i", 0.4143, 0.79, 0.0471], ["O", "2i", 0.4321, 0.431, 0.2094], ["O", "2i", 0.475, 0.0296, 0.1931]], "relaxed_in": "r²SCAN+U+rVV10 (U = 2.5 eV on Fe)", "starting_structure": "a measured one from the Crystallography Open Database"}, "ground_state": {"method": "r²SCAN+U+rVV10", "program": "dft", "energy_above_hull_meV_per_atom": 0, "magnetic_order": "ferromagnetic", "kind_of_order_is_decided_in_this_method": false}, "notes_on_the_results": {"notes": ["Every transition is moved up by 1.21 eV, which makes the least direct gap 3.40 eV, as in HSE06. That is also its band gap, to within 0.02 eV.", "The transition across r²SCAN+U+rVV10's least direct gap, at the zone-boundary point k = (0.5, 0, 0.5), is weak: its Kane energy 2|p|²/m is 0.01 eV, as a mean over polarisations. That is summed over the 2 transitions within about 0.03 eV of the lowest. No transition at that point up to 3.0 eV higher has a mean Kane energy of 1 eV.", "Some polarisation reaches 1 per μm at 3.40 eV, and at 3.84 eV all of them do, a spread of 0.44 eV. The first polarisation lies nearly perpendicular to the ac plane and the last at 37° from b, 42° apart. In between, the strongest absorption falls back to 0.49 per μm, at 3.68 eV.", "Up to 10 eV, the mean ε₂, smoothed by 0.1 eV, has peaks of 1.2 at 4.9 eV, 6.2 at 6.9 eV and 1.3 at 9.3 eV.", "The remaining notes are on the crystal's structure and ground state.", "The magnetic order is undecided, since the lowest states are too close to rank with confidence."]}, "run_times": {"this_property": ["HSE06 single point with band energies (56 atoms, 18 k-points, bands at 7 k-points, spin-polarised): 94 s on 32 vCPUs (Intel Xeon).", "r²SCAN+U+rVV10 single point with independent-particle optics (56 atoms, 96 k-points, 268 bands, k·p interpolation between the k-points, spin-polarised): 1.7 min on 16 vCPUs (AMD EPYC).", "r²SCAN+U+rVV10 single point with independent-particle optics (56 atoms, 96 k-points, 1 k-point for the optics, 81 empty bands, spin-polarised): 3.7 min on 16 vCPUs (Intel Xeon).", "Together these used 2.3 vCPU-hours."]}}